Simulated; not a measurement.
{"title": "SiHCl₃(g) → SiHCl₂* + Cl*, at the two atoms of one dimer (bare Ge and bare Ge) on otherwise Cl-covered Ge(001)-2×1", "sort": "dissociative adsorption", "process": "epitaxy on Ge from the vapour, or its doping, pretreatment or contamination", "equation": "SiHCl₃(g) → SiHCl₂* + Cl*", "surface": "Cl-covered Ge(001)-2×1: rows of dimers, eight to a cell. Each dangling bond bears Cl, except at the reacting site. The site is the two atoms of one dimer (Ge and Ge), which are bare. What it costs to uncover a site isn't counted. In the equation, * marks a group on the surface.", "molecules": ["trichlorosilane"], "series": [{"series": "dissociative adsorption, as the cover of the other sites changes (reaction: SiHCl₃(g) → SiHCl₂* + Cl*; crystal: Ge; face: (001)-2×1; at the two atoms of one dimer (bare Ge and bare Ge))", "what_changes": "the cover of the other sites", "here": "Cl"}, {"series": "dissociative adsorption, as the crystal changes (reaction: SiHCl₃(g) → SiHCl₂* + Cl*; face: (001)-2×1; cover of the other sites: Cl; site: the two atoms of one dimer)", "what_changes": "the crystal", "here": "Ge, at the two atoms of one dimer (bare Ge and bare Ge)"}, {"series": "dissociative adsorption, as the reaction changes (crystal: Ge; face: (001)-2×1; cover of the other sites: Cl; at the two atoms of one dimer (bare Ge and bare Ge))", "what_changes": "the reaction", "here": "SiHCl₃(g) → SiHCl₂* + Cl*"}], "method": {"slab": "The slab has 7 atomic layers, and was built at the bulk's r²SCAN+rVV10 lattice constants. Its lowest two layers are held, as is the underside's ending of H. The top's reconstruction and cover were chosen, and weren't tested against others. For this record DFT relaxed all but the 64 held atoms of the slab's 158 (Ge₁₁₂H₃₂Cl₁₄), in a periodic cell of 16.00 by 16.00 Å at 90° (2.56 nm²) that is 27.5 Å high.", "dft": "Plane-wave PAW DFT in our DFT code, with a cutoff of 510 eV (around which the plane waves fade out), the single k-point (0.25, 0.25), Gaussian smearing of 0.02 eV and a dipole correction. Each gas is one molecule in a box, at the same cutoff. Structures were converged on r²SCAN+rVV10's own forces, to 0.03 eV/Å unless a doubt says otherwise, by our optimiser, in which a learned potential only chooses the next point. Each energy is then a single point with a search for lower electronic states, magnetic ones included. The values in HSE06-D3(BJ), rev-vdW-DF2 and RPBE are such single points on r²SCAN+rVV10's structures, and not those methods' own minima or saddles. RPBE has no dispersion term, so can put a state that dispersion binds, as it does a large adsorbed molecule, far too high.", "search": "Paths were searched with the potential PET-MAD (PET-MAD-S 1.6, learned from r²SCAN without spin), with D3(BJ) added. From 2 choices of reacting atoms it relaxed 112 poses with the bonds half made, tried to climb from 18 of them to saddles, and drove the bonds from 10 other starts, and found 10 paths, repeats included. 3 of the lowest paths were then tried in DFT. The record gives one that runs downhill from the gas if there is one, and otherwise the lowest, preferring those without side reactions. Each saddle has a negative curvature in DFT, and was followed down on both sides. A lower path, or another reaction altogether, may exist. Any barrier between the gas and the path's start wasn't searched for in DFT.", "clusters": "A value “on a cluster” is the slab's in HSE06-D3(BJ), plus the named method's less HSE06-D3(BJ)'s on H13Cl3Ge9Si, which is cut from each structure around the reacting atoms, with H on its 12 cut bonds. A gas is its own cluster. Those runs are our DFT code's, all-electron and scalar-relativistic, with the functionals in x2c-TZVPPall with added diffuse functions, and with no counterpoise correction. Whatever the cluster leaves out, such as most of a molecule's binding by dispersion, stays the hybrid's. As a test of the cut, the change from r²SCAN+rVV10 to HSE06-D3(BJ) in the barrier differs by 0.01 eV between cluster and slab, or 2% of that value.", "zero_point_terms": "They are harmonic, from the vibrations of 11 atoms at and around the reacting bonds, with all the others held. Each is for r²SCAN+rVV10's own states, and needn't suit a method whose value is between others.", "warnings": "The optimiser's points go through the program's interface for dynamics, which can warn of a trajectory's energy whenever the search jumps to an unrelated structure. A real change of electronic state at a given structure shows against its single point, and is then listed as a doubt."}, "known_errors": ["This sort of step missed our check against measurements. Against 3 measured activation energies of hydrides' and HCl's sticking on Si(001) and Ge(001), with zero-point terms added and the lowest of our mechanisms for each, r²SCAN+rVV10 was off by 0.33 eV on average (98% of their mean size), and too low in each. On the same structures the error was 0.26 eV (77%) in HSE06-D3(BJ), 0.21 eV (62%) in rev-vdW-DF2, 0.19 eV (57%) in RPBE. An apparent activation energy of sticking is only a rough measure of the saddle's energy from the gas.", "In 94 random steps of this kind, a second search with two to four times the tries found a path more than 0.1 eV lower, or one with no barrier, in 6, where barriers averaged 1.0 eV. Six slower ones hadn't ended, and neither search can find a mechanism that wasn't among its routes.", "On our structures, mostly of non-metals, VASP's single points repeated 133 of r²SCAN+rVV10's barriers to 0.008 eV on average (1% of their mean size), and 159 reaction energies to 0.012 eV (1%). A finer k-mesh moved such values by under 0.01 eV on average (under 1%), and by 0.17 eV at most.", "Energies are electronic ones, extrapolated to no smearing, with no zero-point, thermal or entropy terms and no spin–orbit coupling. They hold for this slab and coverage, and the slab's size wasn't varied for this case."], "reacting_bonds": {"site_and_mechanism": "SiHCl₂ goes to a surface Ge atom and Cl to the other", "bonds_to_form": ["Si159–Ge12", "Cl160–Ge11"], "bonds_to_break": ["Si159–Cl160"]}, "outcome": "One saddle was found on the path.", "values": [{"quantity": "barrier", "definition": "The energy of the saddle less that of the path's start.", "eV": {"r²SCAN+rVV10": 0.69, "HSE06-D3(BJ)": 0.7, "rev-vdW-DF2": 0.8, "RPBE": 0.87, "ωB97M-V on a cluster": 0.87}, "agreement": "The slab's 3 methods with dispersion span 0.11 eV, or 16% of r²SCAN+rVV10's value.", "zero_point_term_to_add_eV": {"r²SCAN+rVV10": -0.01}}, {"quantity": "saddle's energy from the gas", "definition": "The energy of the saddle less that of the reactants apart. It's negative where the saddle lies below the gas's level.", "eV": {"r²SCAN+rVV10": 0.01, "HSE06-D3(BJ)": -0.12, "rev-vdW-DF2": 0.18, "RPBE": 1.01, "ωB97M-V on a cluster": 0.05}, "agreement": "The slab's 3 methods with dispersion disagree on the sign, and span 0.30 eV.", "zero_point_term_to_add_eV": {"r²SCAN+rVV10": 0.01}}, {"quantity": "reverse barrier", "definition": "The energy of the saddle less that of the path's end.", "eV": {"r²SCAN+rVV10": 1.35, "HSE06-D3(BJ)": 1.39, "rev-vdW-DF2": 1.14, "RPBE": 1.05, "ωB97M-V on a cluster": 1.46}, "agreement": "The slab's 3 methods with dispersion span 0.25 eV, or 19% of r²SCAN+rVV10's value.", "zero_point_term_to_add_eV": {"r²SCAN+rVV10": -0.02}}, {"quantity": "largest rise", "definition": "Each method's own largest rise from one state to a later one, between the reactants and the products, among the states that it calculated. In r²SCAN+rVV10 it's from the path's start to the saddle.", "eV": {"r²SCAN+rVV10": 0.69, "HSE06-D3(BJ)": 0.7, "rev-vdW-DF2": 0.8, "RPBE": 1.01, "ωB97M-V on a cluster": 0.87}, "agreement": "The slab's 3 methods with dispersion span 0.11 eV, or 16% of r²SCAN+rVV10's value.", "zero_point_term_to_add_eV": {"r²SCAN+rVV10": -0.01}}, {"quantity": "adsorption energy", "definition": "The energy of the path's start less that of the reactants apart. It's negative where the gas binds, before it reacts. Only places near the reacting sites were searched.", "eV": {"r²SCAN+rVV10": -0.68, "HSE06-D3(BJ)": -0.82, "rev-vdW-DF2": -0.62, "RPBE": 0.14, "ωB97M-V on a cluster": -0.81}, "agreement": "The slab's 3 methods with dispersion agree on the sign, and span 0.20 eV, or 29% of r²SCAN+rVV10's value. RPBE, without dispersion, has the opposite sign to r²SCAN+rVV10.", "zero_point_term_to_add_eV": {"r²SCAN+rVV10": 0.02}}, {"quantity": "reaction energy", "definition": "The energy of the path's end less that of the reactants apart. It's negative where the step releases energy. The product is the minimum in which this path ends, and may not be the lowest.", "eV": {"r²SCAN+rVV10": -1.34, "HSE06-D3(BJ)": -1.52, "rev-vdW-DF2": -0.96, "RPBE": -0.04, "ωB97M-V on a cluster": -1.41}, "agreement": "The slab's 3 methods with dispersion agree on the sign, and span 0.56 eV, or 42% of r²SCAN+rVV10's value. RPBE, without dispersion, has the same sign as r²SCAN+rVV10.", "zero_point_term_to_add_eV": {"r²SCAN+rVV10": 0.02}}], "rate_constants": {"about": "log₁₀ of rates in s⁻¹ over one saddle at one site, by harmonic transition-state theory. Each takes its method's energies, and r²SCAN+rVV10's quantum vibrations of the atoms that the zero-point terms cover, with those under 50 cm⁻¹ raised to that. The spread is that of the methods with dispersion. It isn't the whole error, since tunnelling, other paths, anharmonic motion and the other atoms' entropy are left out. None is given where a barrier is too low for the theory, or from a molecule that the method binds by under 3kT. They haven't been checked against measurements, and aren't rates of growth or etching.", "tables": [{"of": "From the gas over the saddle. It's for a free site and an ideal gas at 1 Torr, and holds while adsorbed molecules mostly desorb again. None is given where they would mostly fill the site.", "rates": [{"celsius": 300, "log10_per_second": {"r²SCAN+rVV10": -0.1, "HSE06-D3(BJ)": 1.1, "rev-vdW-DF2": -1.6, "RPBE": -8.9, "ωB97M-V on a cluster": -0.5}, "spread_in_decades": 2.7}, {"celsius": 400, "log10_per_second": {"r²SCAN+rVV10": 0.0, "HSE06-D3(BJ)": 1.0, "rev-vdW-DF2": -1.3, "RPBE": -7.5, "ωB97M-V on a cluster": -0.3}, "spread_in_decades": 2.3}, {"celsius": 500, "log10_per_second": {"r²SCAN+rVV10": 0.2, "HSE06-D3(BJ)": 1.0, "rev-vdW-DF2": -1.0, "RPBE": -6.4, "ωB97M-V on a cluster": -0.1}, "spread_in_decades": 2.0}]}, {"of": "From the path's start over the saddle. The molecule can desorb instead, so this doesn't rank gases by how readily they react.", "rates": [{"celsius": 300, "log10_per_second": {"r²SCAN+rVV10": 5.8, "HSE06-D3(BJ)": 5.8, "rev-vdW-DF2": 4.9, "RPBE": null, "ωB97M-V on a cluster": 4.3}, "spread_in_decades": 1.5}, {"celsius": 400, "log10_per_second": {"r²SCAN+rVV10": 6.7, "HSE06-D3(BJ)": 6.7, "rev-vdW-DF2": 5.9, "RPBE": null, "ωB97M-V on a cluster": 5.4}, "spread_in_decades": 1.3}, {"celsius": 500, "log10_per_second": {"r²SCAN+rVV10": 7.4, "HSE06-D3(BJ)": 7.4, "rev-vdW-DF2": 6.7, "RPBE": null, "ωB97M-V on a cluster": 6.3}, "spread_in_decades": 1.1}]}, {"of": "Backwards from the path's end over the saddle.", "rates": [{"celsius": 300, "log10_per_second": {"r²SCAN+rVV10": 0.7, "HSE06-D3(BJ)": 0.4, "rev-vdW-DF2": 2.5, "RPBE": 3.3, "ωB97M-V on a cluster": -0.2}, "spread_in_decades": 2.7}, {"celsius": 400, "log10_per_second": {"r²SCAN+rVV10": 2.5, "HSE06-D3(BJ)": 2.2, "rev-vdW-DF2": 4.0, "RPBE": 4.7, "ωB97M-V on a cluster": 1.7}, "spread_in_decades": 2.3}, {"celsius": 500, "log10_per_second": {"r²SCAN+rVV10": 3.8, "HSE06-D3(BJ)": 3.5, "rev-vdW-DF2": 5.1, "RPBE": 5.7, "ωB97M-V on a cluster": 3.1}, "spread_in_decades": 2.0}]}]}, "states": {"about": "All of these are r²SCAN+rVV10's, unless a key names another method. An atom's number is its place in the cell, and a bonded neighbour is any atom within about 1.3 times the sum of the covalent radii, which at a saddle can be a mere contact. Energies count from the surface before the step, with any arriving gas far away. An imaginary wavenumber is from DFT's curvature along a direction that the optimiser's model gave, so its size is a lower limit. Stiff vibrations are the harmonic ones above 1300 cm⁻¹, of the atoms around the reacting bonds alone. Bader's charges are left out where their basins were doubtful, and on a slab with covalent bonds between like atoms, where their signs can mislead. Löwdin's are on another scale, and are too positive by the electrons that their orbitals miss, as their mean shows. A slab's gap and edges are those of the whole thin slab at its k-points, surface states and underside included, so they aren't the material's own. Those points omit Γ, so they can overstate even the slab's gap, and serve only to compare states. Where a molecule has no bound empty level, its LUMO is a state of its box. The dipole is the whole cell's, and is positive where its positive end is on top.", "in_order": [{"state": "the surface before the step", "is": "a minimum", "bonded_neighbours_Å": {"Ge11": "Ge23 2.43, Ge27 2.44, Ge12 2.53", "Ge12": "Ge11 2.53, Ge28 2.53, Ge24 2.53"}, "loewdin_charges_e": {"Ge11": 0.26, "Ge12": 0.01, "mean of all atoms": 0.03}, "gap_eV": {"r²SCAN+rVV10": 1.1, "HSE06-D3(BJ)": 1.51}, "band_edges_from_the_vacuum_eV": {"r²SCAN+rVV10": {"highest_filled": -6.46, "lowest_empty": -5.36}, "HSE06-D3(BJ)": {"highest_filled": -6.7, "lowest_empty": -5.19}}, "dipole_e_Å": -1.9}, {"state": "the arriving gas", "is": "a molecule of SiHCl₃", "lengths_Å": {"Si159–Cl160": 2.03}, "stiff_vibrations_per_cm": [2303], "bonded_neighbours_Å": {"Si159": "H163 1.47, Cl162 2.03, Cl160 2.03, Cl161 2.03", "Cl160": "Si159 2.03"}, "loewdin_charges_e": {"Si159": 1.09, "Cl160": -0.22, "mean of all atoms": 0.07}, "homo_lumo_gap_eV": {"r²SCAN+rVV10": 7.45, "HSE06-D3(BJ)": 8.21}}, {"state": "the path's start", "is": "a minimum", "energy_eV": -0.68, "lengths_Å": {"Si159–Ge12": 3.87, "Cl160–Ge11": 2.6, "Si159–Cl160": 2.11}, "stiff_vibrations_per_cm": [2311], "bonded_neighbours_Å": {"Ge11": "Ge23 2.45, Ge27 2.45, Ge12 2.58, Cl160 2.60", "Ge12": "Ge28 2.53, Ge24 2.53, Ge11 2.58", "Si159": "H163 1.46, Cl162 2.01, Cl161 2.01, Cl160 2.11", "Cl160": "Si159 2.11, Ge11 2.60"}, "loewdin_charges_e": {"Ge11": 0.22, "Ge12": -0.04, "Si159": 1.06, "Cl160": -0.09, "mean of all atoms": 0.03}, "gap_eV": {"r²SCAN+rVV10": 1.65, "HSE06-D3(BJ)": 2.05}, "dipole_e_Å": -1.51}, {"state": "the saddle", "is": "a saddle", "energy_eV": 0.01, "lengths_Å": {"Si159–Ge12": 2.76, "Cl160–Ge11": 2.34, "Si159–Cl160": 2.35}, "angles_deg": {"Cl160–Si159–Ge12": 81, "Si159–Cl160–Ge11": 102}, "imaginary_wavenumber_per_cm": 76, "stiff_vibrations_per_cm": [2270], "bonded_neighbours_Å": {"Ge11": "Cl160 2.34, Ge27 2.43, Ge23 2.44, Ge12 2.48", "Ge12": "Ge11 2.48, Ge24 2.48, Ge28 2.49, Si159 2.76", "Si159": "H163 1.47, Cl161 2.05, Cl162 2.07, Cl160 2.35, Ge12 2.76", "Cl160": "Ge11 2.34, Si159 2.35"}, "loewdin_charges_e": {"Ge11": 0.23, "Ge12": -0.06, "Si159": 0.92, "Cl160": -0.08, "mean of all atoms": 0.03}, "gap_eV": {"r²SCAN+rVV10": 1.73, "HSE06-D3(BJ)": 2.13}, "dipole_e_Å": -1.93}, {"state": "the path's end", "is": "a minimum", "energy_eV": -1.34, "lengths_Å": {"Si159–Ge12": 2.4, "Cl160–Ge11": 2.17, "Si159–Cl160": 3.69}, "stiff_vibrations_per_cm": [2250], "bonded_neighbours_Å": {"Ge11": "Cl160 2.17, Ge23 2.44, Ge27 2.44, Ge12 2.52", "Ge12": "Si159 2.40, Ge24 2.46, Ge28 2.47, Ge11 2.52", "Si159": "H163 1.48, Cl161 2.03, Cl162 2.03, Ge12 2.40", "Cl160": "Ge11 2.17"}, "loewdin_charges_e": {"Ge11": 0.32, "Ge12": -0.05, "Si159": 0.85, "Cl160": -0.21, "mean of all atoms": 0.03}, "gap_eV": {"r²SCAN+rVV10": 1.74, "HSE06-D3(BJ)": 2.15}, "dipole_e_Å": -1.92}]}, "structures": {"about": "Positions in Å of the reacting groups and the atoms that hold them, with the vacuum along +z. The slab is periodic in its plane, so two bonded atoms may be printed a cell apart. The minima and saddles are r²SCAN+rVV10's.", "the path's start": "Ge11 9.03 8.00 15.13; Ge12 11.52 8.00 15.82; Ge23 8.10 6.01 14.05; Ge24 11.89 6.16 14.13; Ge27 8.10 10.00 14.06; Ge28 11.89 9.85 14.13; Si159 9.12 7.36 18.79; Cl160 7.69 7.95 17.35; Cl161 10.10 9.02 19.35; Cl162 8.06 6.56 20.30; H163 10.00 6.39 18.14", "the saddle": "Ge11 8.90 8.02 15.11; Ge12 11.33 7.99 15.61; Ge23 8.08 5.97 14.08; Ge24 11.91 6.09 14.12; Ge27 8.08 10.04 14.04; Ge28 11.91 9.91 14.14; Si159 10.69 7.57 18.26; Cl160 8.56 8.14 17.42; Cl161 12.35 8.67 18.73; Cl162 9.78 7.52 20.12; H163 10.85 6.15 17.92", "the path's end": "Ge11 8.72 7.99 15.27; Ge12 11.23 7.98 15.48; Ge23 8.09 5.99 14.04; Ge24 11.88 6.04 14.11; Ge27 8.09 10.01 14.06; Ge28 11.90 9.95 14.16; Si159 11.39 7.64 17.85; Cl160 7.76 7.96 17.22; Cl161 13.26 7.15 18.46; Cl162 10.75 9.32 18.80; H163 10.47 6.52 18.15"}, "run_times": ["relaxations with the learned potential PET-MAD and D3(BJ) (158 atoms): 47 s on 8 vCPUs (AMD EPYC).", "r²SCAN+rVV10 relaxation in our DFT code, with the learned potential PET-MAD choosing the steps, 6 runs (158 to 163 atoms): 113 to 691 s each on 16 vCPUs (AMD EPYC).", "r²SCAN+rVV10 single point in our DFT code, with a search for lower electronic states, 9 runs (158 to 163 atoms): 208 to 557 s each on 16 vCPUs (AMD EPYC, Intel Xeon).", "search for the step's paths with the learned potential PET-MAD and D3(BJ) (163 atoms): 4,474 s on 16 vCPUs (AMD EPYC).", "r²SCAN+rVV10 relaxation of a molecule in our DFT code, with the learned potential PET-MAD choosing the steps (5 atoms): 15 s on 8 vCPUs (AMD EPYC).", "r²SCAN+rVV10 single point of a molecule in our DFT code, with a search for lower electronic states (5 atoms): 18 s on 8 vCPUs (AMD EPYC).", "r²SCAN+rVV10 search for saddles and their ends in our DFT code, with the learned potential PET-MAD choosing the steps (163 atoms): 1,987 s on 16 vCPUs (Intel Xeon).", "rev-vdW-DF2 single point of a molecule in our DFT code, with a search for lower electronic states (5 atoms): 12 s on 8 vCPUs (AMD EPYC).", "RPBE single point of a molecule in our DFT code, with a search for lower electronic states (5 atoms): 7 s on 8 vCPUs (AMD EPYC).", "HSE06-D3(BJ) single point of a molecule in our DFT code, with a search for lower electronic states (5 atoms): 16 s on 8 vCPUs (AMD EPYC).", "rev-vdW-DF2 single point in our DFT code, with a search for lower electronic states (158 atoms): 143 s on 16 vCPUs (AMD EPYC).", "RPBE single point in our DFT code, with a search for lower electronic states (158 atoms): 155 s on 16 vCPUs (AMD EPYC).", "HSE06-D3(BJ) single point in our DFT code, with a search for lower electronic states (158 atoms): 40 s on one H200.", "rev-vdW-DF2 single points on 3 structures in our DFT code, with a search for lower electronic states (163 atoms): 532 s on 16 vCPUs (AMD EPYC).", "RPBE single points on 3 structures in our DFT code, with a search for lower electronic states (163 atoms): 702 s on 16 vCPUs (Intel Xeon).", "HSE06-D3(BJ) single points on 3 structures in our DFT code, with a search for lower electronic states (163 atoms): 116 s on one H200.", "r²SCAN+rVV10 force constants by finite differences in our DFT code, 4 runs (158 to 163 atoms): 837 to 3,995 s each on 16 vCPUs (AMD EPYC, Intel Xeon).", "r²SCAN+rVV10 force constants by finite differences in our DFT code (5 atoms): 65 s on 8 vCPUs (AMD EPYC).", "single points of a molecule or a capped cluster in HSE06-D3(BJ), ωB97M-V, r²SCAN+rVV10, in a triple-zeta basis, in our DFT code, 2 runs (5 to 21 atoms): 5 to 35 s each on 8 vCPUs (AMD EPYC).", "single points of a molecule or a capped cluster in HSE06-D3(BJ), ωB97M-V, r²SCAN+rVV10, in a triple-zeta basis, in our DFT code, 3 runs (26 atoms): 34 to 65 s each on 16 vCPUs (AMD EPYC)."]}